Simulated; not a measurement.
{"formula": "Hf4AlSn", "space_group": "I422", "property": "relaxed structure and formation energy", "method": {"name": "r²SCAN", "program": "dft", "known_error": "On alloys and other crystals with few anions or none in our tests, it missed measured formation enthalpies by 0.05 eV per atom and volumes by 1.5% on average. Its competing phases and elements may have used any of our builds. Put on one zero, their energies agreed within 0.13 meV per atom in nine of ten, but about one magnetic run in fifty ended in another state."}, "notes": ["A learned potential took the relaxation's first steps, and DFT finished it. No distortion of lower symmetry was looked for, except any that an order of spins or orbitals brings, so the crystal may be unstable against one.", "The values with spin–orbit coupling rest on a further run, with no atom moved. All the others leave it out.", "The hull is built from a list of measured and predicted phases of these elements, in the same method. Most of those were relaxed by a learned potential and then loosely by DFT, which in a few left the potential's cell as it was.", "In our tests the cohesive energies of 22 transition metals missed by 0.4 eV per atom on average, and a compound carries its elements' errors in proportion.", "The states at the Fermi level are averaged over about 0.1 eV.", "The formation energy is relative to hcp Hf, fcc Al and grey Sn.", "Our list of phases has no other structure of this formula, so none was compared.", "r²SCAN puts grey tin, the reference for Sn, about 0.1 eV per atom too far below white tin, the metal (against the real difference in Mehl et al., arXiv:2010.07168). So a metal's formation energy can be about 0.1 eV too high for each Sn atom, as our fit to measured intermetallics also finds, with a wide scatter. That changes its energy above the hull only where elemental Sn is a competing phase."], "values": {"formation_energy_eV_per_atom": -0.355, "energy_above_hull_meV_per_atom": 29, "cohesive_energy_eV_per_atom": 5.74, "band_gap_eV": 0.0, "states_at_fermi_level_per_eV_per_atom": 0.55, "unenhanced_sommerfeld_coefficient_mJ_per_K2_per_mol_of_atoms": 1.3, "density_g_per_cm3": 11.26, "volume_Å3_per_atom": 21.13, "magnetic_order": "none", "formation_energy_with_spin_orbit_eV_per_atom": -0.357, "band_gap_with_spin_orbit_eV": 0.0, "states_at_fermi_level_with_spin_orbit_per_eV_per_atom": 0.55, "dimensions_of_bonding": 3, "is_polar": false, "nearest_neighbours_Å": {"Al–Sn": 2.7, "Hf–Hf": 2.92}, "neighbours": {"Hf": "11 Hf (1 at 2.92 and 10 at 3.32 to 3.69 Å), 2 Al at 2.94 Å and 2 Sn at 2.94 Å", "Al": "2 Sn at 2.70 Å and 8 Hf at 2.94 Å", "Sn": "2 Al at 2.70 Å and 8 Hf at 2.94 Å"}, "lowest_mixture_of_other_formulas": [{"formula": "Hf5AlSn2", "space_group": "I4/mcm", "share_of_atoms": 0.667, "formation_energy_eV_per_atom": -0.446, "structure_is_from": "our own calculations"}, {"formula": "Hf4Al3", "space_group": "P6/mmm", "share_of_atoms": 0.194, "formation_energy_eV_per_atom": -0.446, "structure_is_from": "the Materials Project"}, {"formula": "Hf", "share_of_atoms": 0.139}], "energy_above_that_mixture_meV_per_atom": 29}, "structure": {"cell": {"a": 6.858, "c": 5.391}, "sites": [["Hf", "8j", 0.1505, 0.6505, 0.25], ["Al", "2a", 0, 0, 0], ["Sn", "2b", 0, 0, 0.5]], "relaxed_in": "r²SCAN", "before_relaxation": {"source": "a guess, made by putting other elements into a known structure and scaling its cell", "space_group": "I422", "cell": {"a": 6.855, "c": 5.369}, "sites": [["Hf", "8j", 0.1541, 0.6541, 0.25], ["Al", "2a", 0, 0, 0], ["Sn", "2b", 0, 0, 0.5]]}}, "notes_on_the_results": {"notes": ["No lower state came from starting with parallel spins."]}, "run_times": {"relaxation_and_ground_state": ["The learned potential PET-MAD, first guess at the structure, which DFT may not use (6 atoms): 17 s on 4 vCPUs (AMD EPYC).", "r²SCAN single point, 5 runs (6 atoms): from 9 s (256 k-points, light settings) to 18 s (9×9×9 k-mesh) on 4 vCPUs (AMD EPYC), summing to 71 s.", "r²SCAN relaxation (6 atoms, 7×7×7 k-mesh, 5 steps): 19 s on 4 vCPUs (AMD EPYC).", "r²SCAN single point with band energies (6 atoms, 320 k-points, bands at 163 k-points): 26 s on 4 vCPUs (AMD EPYC).", "r²SCAN single point with density of states (6 atoms, 6×6×6 k-mesh, 12×12×12 k-mesh for the density of states): 26 s on 4 vCPUs (AMD EPYC).", "r²SCAN+SOC single point with density of states (6 atoms, 6×6×6 k-mesh, 12×12×12 k-mesh for the density of states): 27 s on 16 vCPUs (AMD EPYC).", "Together these used 18 vCPU-minutes."]}}